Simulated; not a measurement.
{"formula": "Co(NO3)2·2H2O", "space_group": "P2_1/c", "property": "lattice thermal conductivity", "of": {"temperature_K": 300}, "method": {"name": "the phonons' Boltzmann equation with three-phonon, four-phonon and isotope scattering but none by spins, and wave-like tunnelling between branches, on forces from r²SCAN+U+rVV10", "program": "The DFT code, phono3py 4.13 and FourPhonon 1.3, with our own scripts for the force constants", "known_error": "In our tests near 300 K, some in PBEsol, crystals that were too anharmonic for this method or had imaginary modes came out at 0.3 to 4 times the measured value."}, "notes": ["The crystal is taken as perfectly ordered, and any mixing of its elements on one kind of site, as in a solid solution, would usually lower the conductivity, and greatly if their masses differ widely.", "The forces are those of the antiferromagnetic state that was calculated, at 0 K. Heat that the spins carry is left out, and so is their scattering of phonons. That scattering would lower the lattice's part, above all where the spins are disordered. In our test at 300 K, MnF₂, MnO and MnTe, and NiO and Fe₂O₃ with a U, came out at 0.7 to 1.4 times their measured conductivities, but Cr₂O₃ at 3.4 times.", "An element's sites are numbered in the order in which the structure lists them.", "Wavevectors q are in the reciprocal axes of the conventional cell.", "The remaining notes are on the crystal's structure and ground state.", "In our tests on oxides, the gap in r²SCAN with a U missed measured ones by 0.5 eV on average, and was about as often too wide as too narrow.", "r²SCAN+U+rVV10 can choose the wrong magnetic order, or give one to a crystal that really has none."], "caution": "Some of these results are doubtful; see the notes after them.", "structure": {"cell": {"a": 5.59, "b": 8.491, "c": 7.953, "beta": 132.28}, "sites": [["Co", "2a", 0, 0, 0], ["N", "4e", 0.0843, 0.1999, 0.3475], ["H", "4e", 0.3705, -0.0128, 0.7788], ["H", "4e", 0.4648, 0.6112, 0.1677], ["O", "4e", 0.0418, 0.5728, 0.267], ["O", "4e", 0.0493, 0.7387, 0.5894], ["O", "4e", 0.3232, 0.242, 0.8939], ["O", "4e", 0.4909, 0.0119, 0.2552]], "relaxed_in": "r²SCAN+U+rVV10 (U = 2.3 eV on Co)", "starting_structure": "a calculated one from the Materials Project"}, "values": {"conductivity_W_per_m_K": null}, "ground_state": {"method": "r²SCAN+U+rVV10", "program": "dft", "energy_above_hull_meV_per_atom": 0, "magnetic_order": "antiferromagnetic"}, "notes_on_the_results": {"notes": ["The conductivity isn't settled, since the calculation gives its phonons a mean width of 40.5% of their frequencies, counting none as over 100%, which is too wide for the method, whose limit is 8%. That width may be the method's error, since the crystal has stiff bonds, with phonons up to 3680 cm⁻¹, and where such bonds swing, as in a molecular ion, this method can overstate four-phonon scattering. Without four-phonon scattering, whose calculated rates are unsure once they are so high, the mean width would be 6.0%. The fitted force constants give no imaginary phonon.", "Much of the heat would pass by tunnelling between modes, which this method overestimates in a crystal of weakly bound layers, chains or molecules. The solution itself came to 1.69 W/(m K), as a mean over directions. That and the figures below may be far off, and count as no values. In our tests, crystals that were too anharmonic mostly came out at 0.4 to 0.9 times their measured conductivities, but CuI at 4 times. The force constants were fitted to the forces in 70 randomly displaced supercells, with Born charges found by perturbation theory with PBEsol+U, on the crystal as relaxed in that, with a U of 3.32 eV on Co.", "By direction, the solution came to 2.16 W/(m K) along a, 1.80 along b and 1.99 along c, and its principal values are 0.98, 1.80 and 2.30. The lowest lies 19° from the normal to a and b. The lowest isn't settled, since much of it is tunnelling between modes, which this method overestimates across weakly bound layers or chains.", "The heat capacity is 2.47 MJ/(m³ K). In displacements as large as classical thermal motion's, the cubic forces are 15% of the harmonic ones. The strongest bonds set that figure, which says little of a loosely held atom. Over all the modes, most of which carry little heat, the phonons' widths are on average 40.5% of their frequencies, and would be 6.0% without four-phonon scattering. Four-phonon collisions make 50% of the scattering of those that carry the heat.", "Half of the heat is carried by phonons below 45 cm⁻¹, and nine tenths below 84, in a spectrum that reaches 3680 and whose widest gap runs from 1641 to 3510. Half is carried by free paths of over 7.6 nm, in modes that hold 0.59% of the heat capacity. Half is carried by phonons that are faster than 2.5 km/s, and half by those that live longer than 2.5 ps. These medians follow whichever modes still carry the heat, so more scattering can raise them.", "By frequency, 37% of the heat is carried below 40 cm⁻¹, and from there, in steps of 20 cm⁻¹, the shares are 36, 15, 4, 1, 1 and 1%, with 5% above 160. By branch, counted from the lowest at each wavevector, the first 6 carry 33, 30, 24, 3, 1 and 1%, and the other 84 together 7%.", "These are the 8 modes with the largest shares of the heat on this mesh of 175 wavevectors, each with its number of equivalent wavevectors, its frequency, speed and lifetime, and their joint share: branch 3 at q = (1/7, 0, 0), ×2, 45 cm⁻¹, 3.9 km/s, 4.2 ps, 4.4%; branch 3 at q = (0, 0, 1/5), ×2, 45 cm⁻¹, 3.9 km/s, 4.0 ps, 4.2%; branch 2 at q = (0, 1/5, 0), ×2, 29 cm⁻¹, 3.6 km/s, 6.4 ps, 4.2%; branch 3 at q = (0, 1/5, 0), ×2, 33 cm⁻¹, 3.9 km/s, 4.9 ps, 3.6%; branch 2 at q = (1/7, 1/5, −1/5), ×4, 36 cm⁻¹, 2.9 km/s, 4.3 ps, 3.6%; branch 2 at q = (0, 1/5, 1/5), ×4, 35 cm⁻¹, 2.5 km/s, 4.3 ps, 3.1%; branch 1 at q = (0, 1/5, 0), ×2, 22 cm⁻¹, 2.7 km/s, 7.8 ps, 2.9%; branch 2 at q = (1/7, 0, −1/5), ×2, 31 cm⁻¹, 3.4 km/s, 4.2 ps, 2.9%. The modes nearest Γ also stand for the longer waves that the mesh misses, so their shares, and those of the lowest frequencies, depend on the mesh. The four-phonon rates are sampled at random, so the lifetime and share of a mode that is scattered mostly that way can be far off.", "It would be 49% higher without four-phonon scattering, the same with one isotope of each element, and the same by relaxation times. Tunnelling between modes gives 70% of it, or 1.2 W/(m K), which is left out of the shares of the heat above. Our own correction for the longest sound waves, which phono3py's mesh samples poorly, gives 6% of the conductivity. In grains of 100 nm, whose walls scatter every phonon, it is 1.64 W/(m K), or 97% as much. That includes 1.2 W/(m K) of tunnelling, which was calculated again with the walls' scattering added to the modes' widths. Of the heat in those grains, tunnelling aside, half is carried below 46 cm⁻¹ and nine tenths below 91, and the lowest three branches carry 86%. Tunnelling isn't calculated again for the mean values without four-phonon scattering and with one isotope of each element, but is held at 1.2 W/(m K).", "By the fitted force constants, the lowest optical mode at Γ is 86 cm⁻¹, with 79% of its kinetic energy on O (35% on O3 and 19% on O1) and 20% on N; and the lowest mode of the waves that double the cell, at q = (0, 1/2, 0), is 50 cm⁻¹, with 61% of its kinetic energy on O (18% on O3 and 16% on O2), 23% on Co and 14% on N. A mode can be low because its atoms are heavy, so these shares needn't show which atom is held most loosely.", "At 300 K its phonons are strongly damped. Heat then also shifts their frequencies, which is left out, and can change the value by a third or more. The widths and the four-phonon share may be too high, and the conductivity too low, since the crystal has stiff bonds, with phonons up to 3680 cm⁻¹, and where such bonds swing, as in a molecular ion, this method can overstate four-phonon scattering. Hydrogen's zero-point motion is large, and its effect on the force constants is left out. In our test, r²SCAN gave LiH 1.5 times its measured conductivity, and NaH 3 times a pressed pellet's.", "A separate calculation of its harmonic spectrum, by frozen waves, found no imaginary mode at its own wavevectors."]}, "run_times": {"this_property": ["Drawing of randomly displaced supercells: 4 s on 4 vCPUs (AMD EPYC).", "r²SCAN+U+rVV10 single point, 74 runs (spin-polarised): from 11 s (90 atoms, 4 k-points) to 1.8 min (150 atoms, 4 k-points) on 16 vCPUs (AMD EPYC), summing to 48 min.", "PBEsol+U single point, 2 runs (30 atoms, 36 k-points, spin-polarised): 7 to 9 s each on 16 vCPUs (AMD EPYC).", "PBEsol+U search for the lowest filling of the orbitals (30 atoms, 8 k-points, spin-polarised, light settings): 20 s on 4 vCPUs (AMD EPYC).", "PBEsol+U relaxation, 3 runs (30 atoms, spin-polarised): from 13 s (36 k-points, 2 steps) to 41 s (36 k-points, 14 steps) on 16 vCPUs (AMD EPYC), summing to 86 s.", "PBEsol+U single point with band energies, 2 runs (30 atoms, 126 k-points, spin-polarised): 26 s (bands at 54 k-points) and 38 s (bands at 136 k-points) on 16 vCPUs (AMD EPYC).", "PBEsol+U DFPT permittivity and Born charges with their ground state (30 atoms, 48 k-points, further k-points of its own for the field's response, spin-polarised): 2.4 min on 16 vCPUs (AMD EPYC).", "phono3py and FourPhonon, phonon Boltzmann transport with three-phonon scattering and randomly sampled four-phonon processes, after a fit of force constants to given forces (30 atoms, 175 three-phonon q-points): 8.2 min on 16 vCPUs (AMD EPYC).", "Together these used 16 vCPU-hours."]}}